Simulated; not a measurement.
{"formula": "FeSe2", "space_group": "Pnnm", "property": "surface energy and band edges", "of": {"face": "(0 1 0)", "termination": "Se, with Fe at 0.75 Å beneath it as cut"}, "method": {"name": "r²SCAN on a slab, with HSE06 for the band edges that are marked so", "program": "dft", "known_error": "In our tests on ten faces, ionisation energies were on average 0.4 eV off in HSE06 and 0.8 in r²SCAN, and up to 1.1 and 1.7 too low (MgO), and seven faces' affinities 0.3 and 0.4 eV off on average, and up to 0.9 and 1.2; the surface energy is untested."}, "notes": ["The slab has no spin, so any moment that Fe would take up at the face is left out.", "The band edges are the crystal's own, and leave out the face's states in the gap.", "The cut breaks 11.7 Fe–Se (2.36 Å) bonds per nm², for the two new faces together.", "The slab is bare and stoichiometric. A learned potential (PET-OMat) chose its cut and starting positions, from which r²SCAN relaxed it, with its middle held. A reconstruction may have been missed."], "caution": "Some of these results are doubtful; see the notes after them.", "structure": {"cell": {"a": 4.783, "b": 5.759, "c": 3.583}, "sites": [["Fe", "2a", 0, 0, 0], ["Se", "4g", 0.2133, 0.3697, 0]], "relaxed_in": "r²SCAN", "starting_structure": "a measured one from the Crystallography Open Database", "slab": {"atoms": 24, "thickness_A": 23.0, "surface_cell": {"a": 3.58, "b": 4.78, "gamma": 90.0}}}, "values": {"surface_energy_J_per_m2": 1.13, "ionisation_energy_eV": 5.02, "electron_affinity_eV": 4.23, "ionisation_energy_hse06_eV": 5.31, "electron_affinity_hse06_eV": 3.72, "gap_at_face_eV": 0.16, "empty_surface_states_below_conduction_bottom_eV": 0.63, "tensile_surface_stress_averaged_over_directions_N_per_m": 0.6, "outer_atoms_move_out_from_slab_middle_A": {"Se": 0.03}}, "ground_state": {"method": "r²SCAN", "program": "dft", "energy_above_hull_meV_per_atom": 21, "magnetic_order": "none"}, "notes_on_the_results": {"notes": ["The band edges in HSE06 rest on its gap for the crystal, of 1.59 eV. If this gap lies between the filled and the empty d levels of Fe, HSE06 may overstate it, since in pyrite it sets such levels over 1 eV farther apart than GW does (Zhang and Jiang, 2021, Front. Chem. 9, 747972).", "The remaining notes are on the crystal's structure and ground state.", "At its size, the gap in r²SCAN is typically 20 to 40% too narrow, by our tests, and can be under half the real one."]}, "run_times": {"this_property": ["The learned potential PET-OMat, first guess at the structure, which DFT may not use (6 atoms): 8 s on 4 vCPUs (AMD EPYC).", "The learned potential PET-OMat, screening and relaxations of candidate slabs, 4 runs (at most 128 atoms): from 17 s (1 face) to 3.2 min (13 faces) on 16 vCPUs, summing to 4.5 min.", "r²SCAN relaxation in a fixed cell, 7 runs (cell with vacuum): from 18 s (42 atoms, 16 k-points, 2 steps) to 81 s (30 atoms, 77 k-points, 5 steps) on 16 vCPUs (AMD EPYC), summing to 4.0 min.", "r²SCAN single point, 5 runs: from 12 s (6 atoms, 2,240 k-points) to 83 s (30 atoms, 160 k-points, cell with vacuum) on 16 vCPUs (AMD EPYC), summing to 3.5 min.", "r²SCAN single point, 7 runs: from 10 s (6 atoms, 288 k-points) to 93 s (24 atoms, 48 k-points, cell with vacuum) on 4 vCPUs (AMD EPYC), summing to 4.1 min.", "r²SCAN single point with band energies, 2 runs (cell with vacuum): 45 s (42 atoms, 25 k-points, bands at 28 k-points) and 55 s (24 atoms, 48 k-points, bands at 37 k-points) on 16 vCPUs (AMD EPYC).", "r²SCAN single point with band energies, 2 runs (6 atoms, bands at 1 k-point): 8 s (192 k-points) and 10 s (250 k-points) on 4 vCPUs (AMD EPYC).", "HSE06 single point with band energies (6 atoms, 192 k-points, bands at 8 k-points): 26 s on 16 vCPUs (AMD EPYC).", "HSE06 single point, 3 runs (cell with vacuum): from 4.3 min (18 atoms, 20 k-points) to 14 min (18 atoms, 24 k-points) on 16 vCPUs (AMD EPYC), summing to 27 min.", "Together these used 11 vCPU-hours.", "These runs were for 3 cuts of its faces together."]}}